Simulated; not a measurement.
{"formula": "BaCu2Ga", "space_group": "P6_3/mmc", "property": "plasma frequency and Fermi velocity", "method": {"name": "r²SCAN", "program": "The DFT code and BoltzTraP2 26.3.1", "known_error": "In our tests on 28 metals, its plasma frequencies missed the measured ones by 13% in the median and were mostly too high, most of all in the magnets Fe and FeSn, at 1.7 and 2.6 times the measured."}, "notes": ["BoltzTraP2 interpolated the bands from 260 irreducible k-points. The sums over the Fermi surface are at 300 K, without spin–orbit coupling. The plasma frequency is Drude's, unscreened. All electrons are taken to have one mean free path λ, which isn't calculated. Correlations that make electrons heavier are left out."], "values": {"plasma_frequency_eV": 5.02, "rms_fermi_velocity_1e5_m_per_s": 6.69, "resistivity_times_mean_free_path_1e-16_ohm_m2": 14.7, "lowest_plasma_frequency_eV": 2.05, "highest_plasma_frequency_eV": 5.98, "resistivity_times_mean_free_path_along_best_axis_1e-16_ohm_m2": 10.8, "resistivity_times_mean_free_path_along_worst_axis_1e-16_ohm_m2": 55.9}, "structure": {"cell": {"a": 4.27, "c": 11.376}, "sites": [["Ba", "2c", "1/3", "2/3", 0.25], ["Cu", "4f", "1/3", "2/3", 0.5282], ["Ga", "2a", 0, 0, 0]], "relaxed_in": "r²SCAN", "starting_structure": "a calculated one from the Alexandria database"}, "ground_state": {"method": "r²SCAN", "program": "dft", "energy_above_hull_meV_per_atom": 4, "magnetic_order": "none"}, "notes_on_the_results": {"notes": ["The plasma frequency is 5.98 eV in the ab plane and 2.05 along c, with a root mean square of 5.02. On their own k-mesh, these sums have 0.48 states per eV and atom at the Fermi level.", "The resistivity times λ is 10.8 × 10⁻¹⁶ Ω m² in the ab plane and 55.9 along c, with a harmonic mean of 14.7."]}, "run_times": {"this_property": ["r²SCAN single point with band energies, 2 runs (8 atoms, 324 k-points): 20 s (bands at 48 k-points) and 24 s (bands at 108 k-points) on 4 vCPUs (AMD EPYC).", "r²SCAN single point with band energies, 3 runs (8 atoms, 324 k-points): from 9 s (bands at 260 k-points) to 13 s (bands at 320 k-points) on 16 vCPUs (AMD EPYC), summing to 33 s.", "BoltzTraP2, band interpolation and Boltzmann transport, 3 runs (8 atoms, 6 bands): from 7 s (48 irreducible k-points) to 9 s (260 irreducible k-points) on 4 vCPUs (AMD EPYC), summing to 23 s.", "Together these used 13 vCPU-minutes."]}}